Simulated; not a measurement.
{"formula": "CsHgF5", "space_group": "Imma", "property": "magnetic ground state among collinear orders", "method": {"name": "r²SCAN", "program": "dft", "known_error": "On oxides and halides that come out as metals without a U in our tests, it told rightly whether a magnet has a net moment or is an antiferromagnet in 25 of 44, and gave moments to 32 of 38 that have no magnetic order. Its competing phases and elements may have used any of our builds. Put on one zero, their energies agreed within 0.13 meV per atom in nine of ten, but about one magnetic run in fifty ended in another state."}, "notes": ["The moments are spins alone, and a site's is that within a sphere whose radius is about 0.4 of its atom's shortest bond.", "A label such as F1 counts that element's sites, in the structure's order.", "The values with spin–orbit coupling rest on a further run, with no atom moved and the spins started along c. All the others leave it out.", "The polarisation is averaged over about 0.1 eV.", "Without a U, r²SCAN can turn an insulating oxide or halide with moments into a metal.", "r²SCAN can give a metal moments that are too large, or that the real one lacks, and can choose the wrong order."], "caution": "Some of these results are doubtful; see the notes after them.", "structure": {"cell": {"a": 7.975, "b": 9.08, "c": 8.011}, "sites": [["Cs", "4e", 0, 0.25, 0.4535], ["Hg", "4a", 0, 0, 0], ["F", "4e", 0, 0.25, 0.0834], ["F", "8f", 0.2441, 0, 0], ["F", "8h", 0, 0.0481, 0.7636]], "relaxed_in": "r²SCAN", "starting_structure": "a calculated one from the Alexandria database"}, "values": {"magnetic_order": "ferromagnetic", "kind_of_order_is_decided_in_this_method": false, "net_moment_μB_per_formula_unit": 0.18, "magnetisation_T": 0.015, "site_moments_μB": {"Hg": 0.05, "F1": 0.07}, "spin_polarisation_at_fermi_level_percent": 2, "with_spin_orbit": {"net_spin_moment_μB_per_formula_unit": 0.16}, "without_it_on_the_same_k_points": {"net_spin_moment_μB_per_formula_unit": 0.21}, "list_of_orders": [{"order": "parallel spins", "energy_meV_per_magnetic_atom": 0}, {"order": "no moments", "energy_meV_per_magnetic_atom": 5.1}]}, "ground_state": {"method": "r²SCAN", "program": "dft", "energy_above_hull_meV_per_atom": 8}, "notes_on_the_results": {"notes": ["By their coarse meshes of k-points, the list's energies can be several meV off.", "The magnetic order is undecided, since the lowest states are too close to rank with confidence. The values are for one of them. The pairs that F bridges at over 140° are Hg–F–Hg at 4.54 Å (147°).", "No state is clearly lower than this one, of those found from six collinear starts. The list's distances and energies, per Hg, are from rougher runs with fewer k-points, on the structure relaxed from parallel spins. With the two compared states relaxed and with the full k-points, the best other state lies 1.8 meV per Hg higher. One rougher run, whose opposed spins are slight within the atomic spheres, ended 1.5 meV per Hg above parallel spins, and isn't counted among the other states."]}}